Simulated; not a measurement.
{"formula": "Sb8Se3S9", "space_group": "P-1", "property": "point defect", "of": {"defect": "S vacancy", "site": ["S", "2i", 0.4776, 0.8063, 0.2051]}, "method": {"name": "r²SCAN+rVV10 supercell at one k-point, searched from several starting structures in PBEsol, corrected for its size, and set against HSE06's band edges", "program": "VASP 6.6.1, with our DFT code for the band edges and the permittivity, and pydefect 0.10.1 for the correction", "known_error": "Seven anion vacancies' levels were 0.6 eV from measured ones on average; formation energies were 0.5 eV off for Schottky and Frenkel pairs, nearly all in halides, and a like calculation of neutral oxygen vacancies was 0.8 eV off."}, "notes": ["The remaining notes are on the crystal's structure and ground state.", "The gap in r²SCAN+rVV10 is typically 20 to 30% too narrow, by our tests."], "caution": "Some of these results are doubtful; see the notes after them.", "values": {"host_band_gap_eV": 1.68, "stable_charges": [2, 0], "further_charges_may_be_stable": true, "transition_levels": [{"charges": "+2/0", "above_valence_band_eV": 0.98, "below_conduction_band_eV": 0.7}], "formation_energy_with_fermi_level_at_valence_band_top_eV": {"+2": -0.88, "+1": 0.23, "0": 1.09}, "formation_energy_with_fermi_level_in_mid_gap_eV": 0.8, "growth_for_these_energies": {"favours_the_defect": "most", "chemical_potentials_from_elements_at_0_K_eV": {"S": -0.53}, "in_equilibrium_with": ["elemental Sb", "solid Sb₂Se₃ from the Materials Project"]}, "opposite_growth": {"chemical_potentials_from_elements_at_0_K_eV": {"S": -0.05}, "in_equilibrium_with": ["elemental Se", "solid Sb₂S₃ from the Materials Project"], "adds_to_formation_energy_eV": 0.48}, "capture_of_a_carrier": {"charge_before": 0, "captures": "hole", "zero_phonon_line_eV": 0.86, "relaxation_energy_eV": 0.64, "mean_phonon_energy_meV": 8, "huang_rhys_factor": 83.5, "classical_barrier_to_nonradiative_capture_eV": 0.02, "emission_peak_if_radiative_eV": null, "emission_width_at_300_K_eV": null}}, "structure": {"cell": {"a": 7.746, "b": 11.295, "c": 12.222, "alpha": 90.31, "beta": 108.35, "gamma": 90}, "sites": [["Sb", "2i", 0.0511, 0.4671, 0.3536], ["Sb", "2i", 0.113, 0.3342, 0.9701], ["Sb", "2i", 0.1396, 0.8228, 0.5312], ["Sb", "2i", 0.2049, 0.96, 0.1508], ["Sb", "2i", 0.3083, 0.0334, 0.8532], ["Sb", "2i", 0.3606, 0.168, 0.473], ["Sb", "2i", 0.3928, 0.6721, 0.0293], ["Sb", "2i", 0.4448, 0.5336, 0.6462], ["Se", "2i", 0.0186, 0.1958, 0.7832], ["Se", "2i", 0.0961, 0.8691, 0.944], ["Se", "2i", 0.2711, 0.3048, 0.2863], ["S", "2i", 0.0633, 0.0613, 0.3783], ["S", "2i", 0.1461, 0.3757, 0.5458], ["S", "2i", 0.187, 0.5591, 0.1204], ["S", "2i", 0.2284, 0.6893, 0.7044], ["S", "2i", 0.3143, 0.4431, 0.8739], ["S", "2i", 0.3492, 0.6203, 0.4515], ["S", "2i", 0.3983, 0.1231, 0.0468], ["S", "2i", 0.4345, 0.9414, 0.6212], ["S", "2i", 0.4776, 0.8063, 0.2051]], "relaxed_in": "r²SCAN+rVV10", "starting_structure": "an ordered model of a disordered alloy, made by putting other elements into a structure from the Materials Project or the Crystallography Open Database and relaxing it with the learned potential PET-OMat"}, "ground_state": {"method": "r²SCAN+rVV10", "program": "our DFT code", "energy_above_hull_meV_per_atom": 4, "magnetic_order": "none"}, "notes_on_the_results": {"notes": ["Charges from +2 to 0 were calculated, in a supercell of 80 atoms whose images lie 12.2 Å apart. There, at one mean-value k-point, away from Γ, VASP relaxed nine defect structures with PBEsol, and then, with r²SCAN+rVV10, the best at each charge that the defect held. A relaxation stops, often at its first step in the second functional, once it is predicted to gain under 4 meV more in the first or 8 meV in the second, and that gain is counted. One that runs out of steps may have up to 50 meV left. The size correction (after Kumagai and Oba) uses a static permittivity of 12 to 106 by axis. Of three sites it is on the one that is lowest at a charge of +2, by 0.07 and 0.43 eV in PBEsol. Its other charges were started only there, and on another site its levels may differ. Of the nine sites that S has, only three were calculated.", "Aligned by the mean electrostatic potential, HSE06's valence-band top lies 0.23 eV below r²SCAN+rVV10's, and its conduction-band bottom 0.16 eV above r²SCAN+rVV10's, whose gap is 1.29 eV with the supercell's settings. These values leave out spin–orbit coupling, which narrows the ground state's gap by 0.04 eV. Unless it is said below, a deep level stays put while those edges move, so its depth changes by that edge's shift.", "The level (+2/0) takes more than one electron at once (negative U), and there the charge +1 lies 0.13 eV higher.", "At a charge of +2, its 3 nearest Sb (at first 2.53 to 2.70 Å away) move by 0.2 to 0.6 Å outwards. At a charge of 0, its 3 nearest Sb (at first 2.53 to 2.70 Å away) move by up to 0.2 Å outwards and 0.4 Å inwards.", "These energies put the crystal 4 meV per atom above its competing phases of other formulas, which is within the functional's error, so it is taken as level with them, which narrows the chemical potentials' range or fixes them.", "At a charge of 0 the defect can capture a hole from the valence-band top, which frees 0.86 eV. The atoms then move, by 14.2 amu^½ Å in mass-weighted distance, and give 0.64 eV to phonons, so the emission peaks at 0.22 eV. Of that relaxation, 0.09 eV is the correction for the cell's size, mostly for the ions' polarisation beyond it. The motion and its forces are only those within the cell. By the forces that set off that motion, the phonons' mean energy is 8 meV, and so the Huang–Rhys factor is 84. That makes the band 0.16 eV wide at half its height in the cold, and 0.43 eV at 300 K. The two states' parabolas cross 0.02 eV up, which is the classical barrier to capture without light. Any error in HSE06's gap passes into these energies. This capture is at the level (+1/0), 0.86 eV above the valence-band top and 0.82 eV below the conduction-band bottom. That isn't among the levels above, since the state at a charge of +1 misses being stable by 0.13 eV where it comes nearest. In that state, with one unpaired electron and 37% of the atoms' spin on one Sb, its 3 nearest Sb (at first 2.53 to 2.70 Å away) move by up to 0.6 Å outwards and 0.2 Å inwards. Stiff modes rule the phonons' mean energy, so the Huang–Rhys factor is a lower bound. By these energies so much of what the capture frees goes to phonons that it would hardly give light, so its peak and width are only for information. In our tests in GaN, this method's emission peaks were 0.15 to 0.9 eV too low.", "No run was made at a negative charge, since the search stops where PBEsol shows no level of the defect's own for more electrons, so such a state isn't ruled out.", "A separate search, for the crystal's doping limits, found this defect lower, with a formation energy at the valence-band top of 2.45 eV at a charge of −1 and 3.49 eV at −2, though perhaps on another site. So a stable charge or a level may be missing or wrong here.", "With the Fermi level less than 0.44 eV above the valence-band top its energy is below zero, so it would form until it had pushed the Fermi level back."]}, "run_times": {"this_property": ["Our DFT code, r²SCAN single point, 2 runs (40 atoms): 12 s (12 k-points) and 31 s (45 k-points) on 16 vCPUs (AMD EPYC).", "Our DFT code, r²SCAN single point with band energies, 6 runs (40 atoms): from 18 s (12 k-points, bands at 15 k-points) to 62 s (12 k-points, bands at 69 k-points) on 16 vCPUs (AMD EPYC), summing to 3.8 min.", "Our DFT code, HSE06 single point with band energies (40 atoms, 6 k-points, bands at 5 k-points): 7.8 min on 32 vCPUs (AMD EPYC).", "Our DFT code, r²SCAN DFPT Γ-point phonons, permittivity and Born charges with their ground state (40 atoms, 24 k-points, further k-points of its own for the field's response): 13 min on 16 vCPUs (AMD EPYC).", "Our DFT code, r²SCAN DFPT Γ-point phonons with their ground state (40 atoms, 90 k-points): 33 min on 16 vCPUs (AMD EPYC).", "pydefect, finite-size charge corrections, 12 runs: 2 to 6 s each on 4 vCPUs (AMD EPYC), summing to 38 s.", "Its runs, timed or not, include those on the perfect crystal, and any on an element, but not those behind its hull of competing phases."]}}